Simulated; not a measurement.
{"formula": "Ag4Al", "space_group": "I4/m", "property": "relaxed structure and formation energy", "method": {"name": "r²SCAN", "program": "dft", "known_error": "On alloys and other crystals with few anions or none in our tests, it missed measured formation enthalpies by 0.05 eV per atom and volumes by 1.5% on average. Its competing phases and elements may have used any of our builds. Put on one zero, their energies agreed within 0.13 meV per atom in nine of ten, but about one magnetic run in fifty ended in another state."}, "notes": ["A learned potential took the relaxation's first steps, and DFT finished it. No distortion of lower symmetry was looked for, except any that an order of spins or orbitals brings, so the crystal may be unstable against one.", "The hull is built from a list of measured and predicted phases of these elements, in the same method. Most of those were relaxed by a learned potential and then loosely by DFT, which in a few left the potential's cell as it was.", "In our tests the cohesive energies of 22 transition metals missed by 0.4 eV per atom on average, and a compound carries its elements' errors in proportion.", "The states at the Fermi level are averaged over about 0.1 eV.", "The formation energy is relative to fcc Ag and fcc Al."], "values": {"formation_energy_eV_per_atom": -0.026, "energy_above_hull_meV_per_atom": 36, "cohesive_energy_eV_per_atom": 3.04, "band_gap_eV": 0.0, "states_at_fermi_level_per_eV_per_atom": 0.27, "unenhanced_sommerfeld_coefficient_mJ_per_K2_per_mol_of_atoms": 0.65, "density_g_per_cm3": 9.08, "volume_Å3_per_atom": 16.78, "magnetic_order": "none", "dimensions_of_bonding": 3, "is_polar": false, "nearest_neighbours_Å": {"Ag–Al": 2.83}, "neighbours": {"Ag": "3 Al (1 at 2.83 and 2 at 2.88 Å) and 9 Ag (2 at 2.83, 2 at 2.86 and 5 at 2.91 Å) [cuboctahedron]", "Al": "12 Ag (4 at 2.83 and 8 at 2.88 Å) [cuboctahedron]"}, "lowest_mixture_of_other_formulas": [{"formula": "Ag3Al", "space_group": "R3", "share_of_atoms": 0.8, "formation_energy_eV_per_atom": -0.064, "structure_is_from": "the Materials Project"}, {"formula": "Ag", "share_of_atoms": 0.2}], "energy_above_that_mixture_meV_per_atom": 25}, "structure": {"cell": {"a": 6.389, "c": 4.11}, "sites": [["Ag", "8h", 0.2016, 0.3944, 0], ["Al", "2a", 0, 0, 0]], "relaxed_in": "r²SCAN", "before_relaxation": {"source": "a calculated one from the Alexandria database", "space_group": "I4/m", "cell": {"a": 6.427, "c": 4.206}, "sites": [["Ag", "8h", 0.2008, 0.3922, 0], ["Al", "2a", 0, 0, 0]]}}, "notes_on_the_results": {"notes": ["The crystal lies 36 meV per atom above another structure of this formula, one built by analogy with a form of Au₄Al, in space group P2_13. That structure has a formation energy of −0.062 eV per atom and 16.9 Å³ per atom, and is listed with 20 atoms in its primitive cell. On its own mesh of k-points, that structure's gap is zero in r²SCAN.", "No lower state came from starting with parallel or opposed spins."]}, "run_times": {"relaxation_and_ground_state": ["The learned potential PET-MAD, first guess at the structure, which DFT may not use (5 atoms): 13 s on 4 vCPUs (AMD EPYC).", "r²SCAN single point, 7 runs: from 8 s (5 atoms, 108 k-points, spin-polarised) to 23 s (10 atoms, 180 k-points, spin-polarised, light settings) on 4 vCPUs (Intel Xeon), summing to 96 s.", "r²SCAN single point, 2 runs (10 atoms, 180 k-points, spin-polarised, light settings): 5 to 25 s each on 16 vCPUs.", "r²SCAN relaxation (5 atoms, 500 k-points, 7 steps): 17 s on 4 vCPUs (Intel Xeon).", "r²SCAN relaxation (5 atoms, 1,215 k-points, 5 steps): 11 s on 16 vCPUs (Intel Xeon).", "r²SCAN single point with band energies (5 atoms, 640 k-points, bands at 366 k-points): 29 s on 4 vCPUs (Intel Xeon).", "Together these used 21 vCPU-minutes."]}}